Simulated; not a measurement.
{"material": "amorphous SiO₂/largely crystalline HfO₂ with an oxide layer of 75% Sn and 25% La", "family": "dipole layers between amorphous silica and largely crystalline hafnia", "design": {"dopant": "Sn", "codopant": "La", "share": 25}, "added_cations_1e14_per_cm2": {"La": 1.81, "Sn": 5.44}, "method": "Learned potentials made this structure. NEP89 quenched the two films, and PET-MAD relaxed them, and then, with every mass set to 25 u, melted the middle of the stack at 5000 K, held it at 3200 K for 4.5 ps, cooled it to 1400 K in 9 ps and then to 100 K, and relaxed it. r²SCAN at 500 eV (PAW, Γ point, dipole correction) then relaxed it for up to 12 steps, towards 0.12 eV/Å. Atoms tagged 0 stayed where the potentials put them, and those tagged 2 moved as one body. The undoped stacks' and crystalline oxides' values were calculated beforehand in the DFT code, with the same PAW files. A threshold shift is the vacuum step of a blank, which is the same stack with a layer of HfO₂, less this stack's.", "check_against_measurements": "This method missed its check: for six elements, differences between mean shifts were 0.32 V off, where 0.25 was allowed and predicting no change gives 0.44. That supports a large change's direction, and not its size. The other quantities are unchecked. No measured shift was compared for Sn.", "limits": "There is no silicon channel, gate metal or fixed charge, and the layer was put at the interface by hand. The potentials have no explicit long-range electrostatics. PET-MAD's energies favour large dipoles more than r²SCAN's do, so it probably exaggerates differences between layers. The slab's free faces can set its gap. The melt's height is fixed by an assumed volume for each oxide, which the added thickness mostly repeats.", "note": "This is one small glass. Its step scatters from glass to glass by 0.6 to 1.2 V, depending on the layer, so only the mean of many is a prediction. A state's shares are as the DFT code divides it among the atoms, and another division would give other shares.", "zero_of_the_shifts": "The blank only adds HfO₂ to HfO₂, which should shift nothing, yet its vacuum step lies 0.26 ± 0.05 V from that of the stack with no layer, for an unknown cause. So the zero of these shifts is unsure by about that much, and those from the blank were mostly more negative than the measured ones. This layer's mean shift is negative from the blank and positive from the stack with no layer, so the calculation doesn't show which way it moves a threshold.", "threshold_shift_of_all_cells_V": {"mean": -0.218, "standard_error": 0.074, "cells": 124, "mean_from_the_stack_with_no_layer": 0.048}, "r2SCAN": {"vacuum_step_hafnia_less_silica_eV": -0.863, "slab_gap_eV": 2.68, "highest_filled_state_shares": {"O": 0.95, "Si": 0.0, "Hf": 0.05, "La": 0.0, "Sn": 0.01}, "lowest_empty_state_shares": {"O": 0.6, "Si": 0.03, "Hf": 0.03, "La": 0.01, "Sn": 0.33}, "threshold_shift_V": -0.105, "largest_force_left_eV_per_angstrom": 0.061, "dopants": {"La": {"effective_coordination_number": 4.88, "oxygen_bond_angstrom": 2.433, "share_of_its_oxygens_on_Si": 0.33, "share_of_its_oxygens_on_Hf": 0.75}, "Sn": {"effective_coordination_number": 5.04, "oxygen_bond_angstrom": 2.035, "share_of_its_oxygens_on_Si": 0.42, "share_of_its_oxygens_on_Hf": 0.58}}, "Si_O_Si_bridges": 41, "oxygens_on_one_Si": 15, "O_O_bonds": 0}, "structure_from_the_learned_potentials": {"cell_angstrom": [10.5, 10.5, 30.0], "elements": "O O O Si O O Si O O Si Si Si O O Si Si O Si O Si O Si Si Si O O Si O Si O O O Si Si O O Si O O Si O O Si O O O O O O O O O O Si O Si Si O O Si O O O O O O O O Si O O O O Hf Hf O O O O O O O O Hf Hf O O Hf O O O Hf O O O O Hf Hf O O O O Hf O Hf O O O Hf O Hf Hf O O O O O Hf Hf Hf O O O Hf Hf O O Hf O Hf O O O Hf O Hf O O O O Hf O Hf O La O Sn O O O O O O Sn Sn O O O La O Sn O O O O Sn Sn", "tags": "01101111001111000100001000001101110101111011110100001100111001111000101021211221222121121211111111222211122221221211122112212211122222112112221111111111111111111111111", "positions_angstrom": [[9.99, 1.163, 5.645], [6.666, 1.373, 11.162], [7.367, 4.315, 15.108], [6.334, 0.602, 7.435], [10.18, 8.427, 9.635], [9.709, 3.282, 15.148], [9.227, 2.984, 10.708], [4.324, 2.294, 11.222], [8.33, 4.993, 8.138], [7.31, 4.896, 9.402], [1.157, 2.839, 9.09], [4.566, 8.826, 10.12], [8.427, 10.036, 10.838], [0.199, 3.487, 10.239], [10.016, 8.405, 8.026], [2.273, 7.023, 7.255], [2.165, 5.665, 6.357], [6.899, 7.325, 11.303], [5.89, 4.426, 8.721], [10.462, 2.546, 6.434], [2.137, 4.033, 8.427], [7.879, 7.685, 6.212], [3.076, 5.179, 12.63], [8.198, 4.75, 6.521], [9.816, 9.944, 7.525], [5.176, 10.099, 6.883], [4.969, 8.501, 7.105], [7.59, 0.715, 6.417], [5.644, 2.072, 12.169], [6.896, 6.32, 10.047], [8.616, 7.689, 7.65], [6.401, 3.393, 12.893], [0.404, 6.108, 12.674], [9.461, 8.851, 11.036], [2.608, 6.528, 8.78], [8.044, 4.098, 10.584], [9.007, 10.452, 6.2], [1.514, 4.929, 13.113], [3.181, 5.271, 11.014], [7.657, 0.687, 10.113], [2.358, 9.375, 14.631], [3.49, 7.952, 6.661], [5.027, 7.116, 13.636], [8.454, 7.688, 11.591], [8.732, 1.814, 9.717], [3.792, 3.975, 13.42], [8.546, 9.016, 5.448], [0.476, 7.268, 13.766], [6.987, 0.029, 8.8], [0.841, 7.789, 7.304], [8.214, 6.169, 5.678], [1.482, 3.083, 6.074], [2.127, 1.716, 9.813], [2.115, 0.12, 15.97], [6.249, 7.796, 6.367], [5.566, 3.624, 7.323], [2.474, 6.624, 10.392], [3.306, 7.993, 10.734], [2.76, 0.425, 12.197], [2.477, 4.132, 6.842], [10.492, 2.224, 8.017], [9.255, 2.53, 12.267], [5.911, 8.608, 11.018], [4.122, 10.394, 10.039], [5.109, 8.697, 13.847], [5.664, 2.043, 7.635], [4.088, 3.887, 6.694], [4.992, 8.235, 8.694], [3.285, 1.092, 10.8], [6.736, 4.058, 6.274], [1.02, 6.611, 11.203], [9.41, 3.754, 6.091], [3.716, 0.287, 22.538], [9.152, 0.258, 20.442], [2.304, 5.544, 23.023], [10.235, 5.492, 20.029], [4.956, 8.782, 20.164], [8.924, 2.045, 24.502], [8.926, 9.041, 24.504], [10.228, 3.355, 18.2], [1.189, 0.294, 22.738], [6.44, 3.796, 22.738], [0.867, 9.045, 24.549], [3.747, 3.726, 20.456], [10.22, 0.294, 24.13], [2.427, 2.246, 20.864], [5.166, 0.624, 18.379], [2.305, 9.044, 23.023], [5.497, 5.784, 17.484], [8.925, 5.546, 24.505], [7.062, 2.309, 17.066], [9.138, 3.818, 20.427], [7.806, 2.075, 20.864], [0.998, 0.844, 15.012], [7.83, 5.599, 20.914], [7.935, 9.059, 20.982], [3.62, 5.147, 17.651], [4.162, 0.084, 20.367], [8.968, 7.288, 22.545], [3.675, 9.042, 24.496], [8.968, 0.29, 22.546], [0.866, 2.045, 24.551], [0.45, 5.557, 18.09], [10.367, 9.029, 20.516], [1.347, 9.148, 19.05], [6.441, 0.296, 22.737], [3.715, 3.791, 22.54], [1.187, 3.794, 22.735], [4.968, 7.294, 24.124], [5.033, 5.583, 20.156], [7.556, 9.045, 23.03], [2.303, 2.045, 23.022], [2.837, 6.807, 18.591], [6.114, 2.044, 24.551], [1.685, 9.526, 17.062], [2.29, 3.966, 18.898], [7.643, 3.926, 18.953], [4.968, 0.293, 24.123], [10.22, 3.794, 24.129], [0.384, 9.225, 14.037], [3.755, 0.545, 15.644], [1.19, 7.293, 22.737], [6.441, 7.296, 22.739], [6.634, 1.949, 19.127], [4.968, 3.794, 24.124], [6.115, 5.544, 24.552], [0.039, 7.6, 18.392], [6.689, 5.766, 19.026], [0.025, 0.248, 18.74], [7.555, 2.045, 23.029], [3.673, 2.042, 24.493], [3.675, 5.545, 24.494], [0.868, 5.543, 24.549], [10.22, 7.293, 24.129], [1.849, 5.097, 16.575], [9.103, 7.412, 20.431], [3.717, 7.29, 22.538], [7.884, 0.37, 18.891], [5.101, 1.935, 20.594], [8.965, 3.792, 22.546], [7.555, 5.545, 23.031], [6.114, 9.046, 24.551], [1.263, 2.036, 19.108], [5.224, 6.17, 14.925], [8.877, 9.16, 17.363], [10.302, 2.122, 20.536], [4.275, 1.878, 17.151], [3.552, 6.653, 13.104], [9.236, 5.485, 17.109], [4.18, 3.538, 15.981], [2.652, 5.504, 21.005], [10.494, 9.385, 12.132], [9.482, 5.346, 12.708], [8.548, 3.829, 13.556], [8.55, 3.627, 16.841], [6.219, 6.617, 12.607], [2.205, 1.753, 17.076], [5.302, 1.157, 13.453], [1.544, 3.223, 15.1], [2.564, 0.355, 19.231], [5.443, 4.247, 14.578], [9.403, 9.248, 15.303], [7.824, 7.394, 18.845], [2.48, 8.842, 20.803], [4.698, 3.395, 18.541], [3.929, 10.247, 13.699], [3.727, 7.182, 20.439]]}, "structure_after_r2SCAN": {"cell_angstrom": [10.5, 10.5, 30.0], "elements": "O O O Si O O Si O O Si Si Si O O Si Si O Si O Si O Si Si Si O O Si O Si O O O Si Si O O Si O O Si O O Si O O O O O O O O O O Si O Si Si O O Si O O O O O O O O Si O O O O Hf Hf O O O O O O O O Hf Hf O O Hf O O O Hf O O O O Hf Hf O O O O Hf O Hf O O O Hf O Hf Hf O O O O O Hf Hf Hf O O O Hf Hf O O Hf O Hf O O O Hf O Hf O O O O Hf O Hf O La O Sn O O O O O O Sn Sn O O O La O Sn O O O O Sn Sn", "tags": "01101111001111000100001000001101110101111011110100001100111001111000101021211221222121121211111111222211122221221211122112212211122222112112221111111111111111111111111", "positions_angstrom": [[9.99, 1.163, 5.645], [6.673, 1.325, 11.14], [7.583, 4.127, 15.135], [6.334, 0.602, 7.435], [10.202, 8.393, 9.625], [9.986, 3.12, 15.054], [9.223, 2.983, 10.668], [4.343, 2.269, 11.249], [8.33, 4.993, 8.138], [7.31, 4.896, 9.402], [1.17, 2.828, 9.091], [4.589, 8.817, 10.127], [8.514, 10.061, 10.805], [0.205, 3.482, 10.225], [10.016, 8.405, 8.026], [2.273, 7.023, 7.255], [2.165, 5.665, 6.357], [6.931, 7.312, 11.288], [5.89, 4.426, 8.721], [10.462, 2.546, 6.434], [2.137, 4.033, 8.427], [7.879, 7.685, 6.212], [3.197, 5.136, 12.652], [8.198, 4.75, 6.521], [9.816, 9.944, 7.525], [5.176, 10.099, 6.883], [4.969, 8.501, 7.105], [7.59, 0.715, 6.417], [5.683, 2.028, 12.171], [6.922, 6.34, 10.009], [8.616, 7.689, 7.65], [6.479, 3.309, 12.891], [0.512, 6.023, 12.665], [9.498, 8.838, 11.025], [2.608, 6.528, 8.78], [8.051, 4.107, 10.582], [9.007, 10.452, 6.2], [1.63, 4.854, 13.095], [3.295, 5.265, 11.031], [7.684, 0.68, 10.096], [2.513, 9.193, 14.552], [3.49, 7.952, 6.661], [5.16, 7.015, 13.659], [8.476, 7.698, 11.586], [8.7, 1.843, 9.656], [3.914, 3.95, 13.473], [8.546, 9.016, 5.448], [0.589, 7.192, 13.743], [6.987, 0.029, 8.8], [0.841, 7.789, 7.304], [8.214, 6.169, 5.678], [1.482, 3.083, 6.074], [2.139, 1.71, 9.836], [2.3, -0.097, 15.946], [6.249, 7.796, 6.367], [5.566, 3.624, 7.323], [2.539, 6.587, 10.398], [3.346, 7.969, 10.754], [2.827, 0.37, 12.218], [2.477, 4.132, 6.842], [10.492, 2.224, 8.017], [9.275, 2.457, 12.201], [5.934, 8.598, 11.026], [4.134, 10.379, 10.031], [5.278, 8.593, 13.893], [5.664, 2.043, 7.635], [4.088, 3.887, 6.694], [4.992, 8.235, 8.694], [3.307, 1.07, 10.816], [6.736, 4.058, 6.274], [1.086, 6.538, 11.188], [9.41, 3.754, 6.091], [4.087, -0.043, 22.496], [9.488, -0.06, 20.414], [2.674, 5.214, 22.981], [10.581, 5.162, 20.024], [5.293, 8.472, 20.126], [9.295, 1.715, 24.46], [9.297, 8.711, 24.462], [10.574, 3.058, 18.186], [1.559, -0.036, 22.696], [6.81, 3.465, 22.696], [1.237, 8.715, 24.508], [4.095, 3.385, 20.417], [10.591, -0.037, 24.088], [2.801, 1.888, 20.813], [5.501, 0.316, 18.28], [2.675, 8.714, 22.981], [5.896, 5.362, 17.371], [9.296, 5.215, 24.463], [7.51, 1.964, 17.007], [9.47, 3.49, 20.397], [8.153, 1.75, 20.796], [1.207, 0.678, 14.984], [8.15, 5.279, 20.855], [8.291, 8.73, 20.933], [3.978, 4.855, 17.662], [4.492, -0.228, 20.318], [9.338, 6.958, 22.503], [4.045, 8.711, 24.454], [9.339, -0.041, 22.505], [1.236, 1.715, 24.509], [0.813, 5.256, 18.102], [10.715, 8.712, 20.478], [1.661, 8.843, 19.004], [6.811, -0.034, 22.695], [4.085, 3.461, 22.498], [1.557, 3.464, 22.693], [5.338, 6.964, 24.083], [5.314, 5.257, 19.958], [7.927, 8.715, 22.988], [2.673, 1.715, 22.98], [3.17, 6.538, 18.547], [6.484, 1.714, 24.509], [1.827, 9.271, 16.983], [2.639, 3.66, 18.876], [7.974, 3.596, 18.906], [5.338, -0.037, 24.081], [10.591, 3.463, 24.087], [0.523, 9.156, 13.987], [3.958, 0.273, 15.63], [1.56, 6.963, 22.695], [6.812, 6.965, 22.698], [6.984, 1.612, 19.035], [5.338, 3.463, 24.082], [6.485, 5.213, 24.51], [0.369, 7.271, 18.393], [7.052, 5.439, 18.95], [0.361, -0.031, 18.767], [7.925, 1.715, 22.988], [4.043, 1.712, 24.451], [4.045, 5.215, 24.452], [1.238, 5.213, 24.507], [10.59, 6.963, 24.087], [2.203, 4.806, 16.572], [9.453, 7.094, 20.388], [4.087, 6.959, 22.496], [8.21, 0.011, 18.856], [5.468, 1.597, 20.538], [9.336, 3.462, 22.505], [7.926, 5.214, 22.99], [6.485, 8.716, 24.509], [1.575, 1.719, 19.089], [5.422, 6.05, 14.923], [9.113, 8.852, 17.307], [10.655, 1.828, 20.537], [4.501, 1.56, 17.133], [3.662, 6.6, 13.166], [9.59, 5.188, 17.109], [4.448, 3.234, 15.952], [3.022, 5.185, 20.962], [10.565, 9.334, 12.102], [9.582, 5.274, 12.697], [8.743, 3.727, 13.576], [8.908, 3.341, 16.815], [6.289, 6.542, 12.564], [2.434, 1.47, 17.038], [5.352, 1.074, 13.429], [1.859, 3.041, 15.032], [2.925, 0.03, 19.13], [5.644, 4.125, 14.608], [9.543, 9.145, 15.233], [8.16, 7.072, 18.797], [2.827, 8.547, 20.753], [5.026, 3.031, 18.482], [4.06, 10.101, 13.652], [4.061, 6.883, 20.398]]}, "run_times": ["melt and quench of 2 cells with the learned potential PET-MAD, 64 runs (167 atoms): 2,199 to 6,487 s each on 4 vCPUs (AMD EPYC, Intel Xeon).", "r²SCAN relaxation, 127 runs (167 atoms): 126 to 1,233 s each on 16 vCPUs (AMD EPYC, Intel Xeon).", "HSE06 single point, 4 runs (167 atoms): 661 to 1,401 s each on 16 vCPUs (AMD EPYC, Intel Xeon)."]}